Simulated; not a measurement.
{"material": "amorphous La₁O₀.₉₁N₀.₃₉ on 4H-SiC", "family": "amorphous insulators on GaN and silicon carbide", "design": {"channel": "4H-SiC", "host": "La", "guest": null, "share": 0.3, "nitrogen": 0.3}, "what": "one periodic stack of amorphous La₁O₀.₉₁N₀.₃₉ and 4H-SiC(0001), with two interfaces", "formula": "La38C120H24N18O42Si120", "method": "Quenched from the melt with the learned potential PET-MAD, and partly relaxed in r²SCAN with the channel's inner planes held. The barriers use this stack's line-up, HSE06 edges for the channel, and dielectric-dependent PBE0 edges for the vibrating glass. The channel is two mirrored halves, whose backs are capped with hydrogen and face each other across a gap.", "check_against_measurements": {"summary": "Barriers for holes were compared with 18 photoemission values from three groups, mostly of simple oxides on GaN. A change of insulator within one group's values was 0.63 eV off, against 1.03 eV for predicting no change, but among the metal oxides alone it was hardly better than predicting no change. Barriers for electrons failed the same check (1.6 eV off, no better than no change), and oxynitrides, the interface's own dipole and the other properties are unchecked.", "properties": {"barrier for holes": {"bar": "missed, with an error in a change of 0.63 eV, where 0.5 was allowed and predicting no change gives 1.03", "least_change_taken_as_resolved": "0.65 eV"}}, "failed": {"barrier for electrons": "an error in a change of 1.63 eV, against a bar of 0.50 and 1.60 for predicting no change"}}, "known_limit": "Against 12 measured cases on GaN and SiC, ten of this method's conduction edges were within about 0.8 eV, as often high as low. MgO's was about 3 eV too low, and that of an oxide of Al and Ti 1.5 eV too high. So a change in the barrier for electrons between insulators was no better than predicting none.", "caveats": ["By our own rule, a cell is partly crystallised if its cations' strongest Bragg peak is over half a perfect crystal's. Glassy ones have 0.15 to 0.4 of it, and some lie between.", "The hybrid's gaps of these glasses can miss those of real films by about 2 eV either way. Silica's is 9.9 eV against a measured 8.9 (Afanas'ev and Stesmans, 2000), and MgO's barriers on GaN are 2.3 eV for holes and 0.1 for electrons, against a measured 1.2 and 2.8 (Supardan and colleagues, 2019)."], "quench_ps": 13.8, "partly_crystallised": false, "strongest_bragg_peak_of_the_cations": 0.352, "barriers_ev": {"electrons": -0.445, "holes": 0.108}, "r2scan_gap_at_one_k_point_ev": 1.491, "largest_force_left_ev_angstrom": 0.464, "structure_from_learned_potential": {"lattice_angstrom": [[9.228, 5.328, 0.0], [-9.228, 5.328, 0.0], [0.0, 0.0, 49.049]], "sites_fractional": [["Si", 0.9792, 0.478, 0.5559], ["Si", 0.165, 0.8293, 0.5598], ["Si", 0.002, 0.0046, 0.5618], ["Si", 0.1643, 0.3325, 0.5583], ["Si", 0.3298, 0.6602, 0.5604], ["Si", 0.3365, 0.1699, 0.5632], ["Si", 0.507, 0.5046, 0.56], ["Si", 0.6676, 0.8382, 0.561], ["Si", 0.501, 0.0047, 0.5584], ["Si", 0.6871, 0.335, 0.5551], ["Si", 0.838, 0.6674, 0.5587], ["Si", 0.8317, 0.1868, 0.5549], ["C", 0.1589, 0.6566, 0.5478], ["C", 0.3315, 0.9999, 0.5474], ["C", 0.1701, 0.1681, 0.5473], ["C", 0.3359, 0.4983, 0.5467], ["C", 0.4971, 0.8322, 0.5476], ["C", 0.5091, 0.3349, 0.5486], ["C", 0.6713, 0.6728, 0.547], ["C", 0.8333, 0.0091, 0.5484], ["C", 0.6606, 0.1623, 0.5421], ["C", 0.8348, 0.5062, 0.5426], ["C", 0.0014, 0.8366, 0.5469], ["C", 0.0054, 0.3333, 0.5423], ["Si", 0.165, 0.6646, 0.508], ["Si", 0.3324, 0.0004, 0.5083], ["Si", 0.1675, 0.1663, 0.5084], ["Si", 0.334, 0.4998, 0.5078], ["Si", 0.4994, 0.8328, 0.5082], ["Si", 0.5012, 0.3332, 0.5082], ["Si", 0.6673, 0.668, 0.508], ["Si", 0.8334, 0.0017, 0.5082], ["Si", 0.665, 0.1653, 0.5052], ["Si", 0.8336, 0.5016, 0.5055], ["Si", 0.0006, 0.8346, 0.5081], ["Si", 0.0015, 0.3333, 0.5054], ["C", 0.1667, 0.5, 0.4947], ["C", 0.3333, 0.8333, 0.4947], ["C", 0.1667, 1.0, 0.4947], ["C", 0.3333, 0.3333, 0.4947], ["C", 0.5, 0.6667, 0.4947], ["C", 0.5, 0.1667, 0.4947], ["C", 0.6667, 0.5, 0.4947], ["C", 0.8333, 0.8333, 0.4947], ["C", 0.6667, 1.0, 0.4947], ["C", 0.8333, 0.3333, 0.4947], ["C", 0.0, 0.6667, 0.4947], ["C", 0.0, 0.1667, 0.4947], ["Si", 0.1667, 0.5, 0.456], ["Si", 0.3333, 0.8333, 0.456], ["Si", 0.1667, 1.0, 0.456], ["Si", 0.3333, 0.3333, 0.456], ["Si", 0.5, 0.6667, 0.456], ["Si", 0.5, 0.1667, 0.456], ["Si", 0.6667, 0.5, 0.456], ["Si", 0.8333, 0.8333, 0.456], ["Si", 0.6667, 1.0, 0.456], ["Si", 0.8333, 0.3333, 0.456], ["Si", 0.0, 0.6667, 0.456], ["Si", 0.0, 0.1667, 0.456], ["C", 0.1667, 0.6667, 0.4432], ["C", 0.3333, 0.0, 0.4432], ["C", 0.1667, 0.1667, 0.4432], ["C", 0.3333, 0.5, 0.4432], ["C", 0.5, 0.8333, 0.4432], ["C", 0.5, 0.3333, 0.4432], ["C", 0.6667, 0.6667, 0.4432], ["C", 0.8333, 0.0, 0.4432], ["C", 0.6667, 0.1667, 0.4432], ["C", 0.8333, 0.5, 0.4432], ["C", 0.0, 0.8333, 0.4432], ["C", 0.0, 0.3333, 0.4432], ["Si", 0.1667, 0.6667, 0.4047], ["Si", 0.3333, 0.0, 0.4047], ["Si", 0.1667, 0.1667, 0.4047], ["Si", 0.3333, 0.5, 0.4047], ["Si", 0.5, 0.8333, 0.4047], ["Si", 0.5, 0.3333, 0.4047], ["Si", 0.6667, 0.6667, 0.4047], ["Si", 0.8333, 0.0, 0.4047], ["Si", 0.6667, 0.1667, 0.4047], ["Si", 0.8333, 0.5, 0.4047], ["Si", 0.0, 0.8333, 0.4047], ["Si", 0.0, 0.3333, 0.4047], ["C", 1.0, 0.5, 0.392], ["C", 0.1667, 0.8333, 0.392], ["C", 0.0, 0.0, 0.392], ["C", 0.1667, 0.3333, 0.392], ["C", 0.3333, 0.6667, 0.392], ["C", 0.3333, 0.1667, 0.392], ["C", 0.5, 0.5, 0.392], ["C", 0.6667, 0.8333, 0.392], ["C", 0.5, 1.0, 0.392], ["C", 0.6667, 0.3333, 0.392], ["C", 0.8333, 0.6667, 0.392], ["C", 0.8333, 0.1667, 0.392], ["Si", 1.0, 0.5, 0.3534], ["Si", 0.1667, 0.8333, 0.3534], ["Si", 0.0, 0.0, 0.3534], ["Si", 0.1667, 0.3333, 0.3534], ["Si", 0.3333, 0.6667, 0.3534], ["Si", 0.3333, 0.1667, 0.3534], ["Si", 0.5, 0.5, 0.3534], ["Si", 0.6667, 0.8333, 0.3534], ["Si", 0.5, 1.0, 0.3534], ["Si", 0.6667, 0.3333, 0.3534], ["Si", 0.8333, 0.6667, 0.3534], ["Si", 0.8333, 0.1667, 0.3534], ["C", 0.1667, 0.6667, 0.3405], ["C", 0.3333, 0.0, 0.3405], ["C", 0.1667, 0.1667, 0.3405], ["C", 0.3333, 0.5, 0.3405], ["C", 0.5, 0.8333, 0.3405], ["C", 0.5, 0.3333, 0.3405], ["C", 0.6667, 0.6667, 0.3405], ["C", 0.8333, 0.0, 0.3405], ["C", 0.6667, 0.1667, 0.3405], ["C", 0.8333, 0.5, 0.3405], ["C", 0.0, 0.8333, 0.3405], ["C", 0.0, 0.3333, 0.3405], ["H", 0.1667, 0.6667, 0.3187], ["H", 0.3333, 0.0, 0.3187], ["H", 0.1667, 0.1667, 0.3187], ["H", 0.3333, 0.5, 0.3187], ["H", 0.5, 0.8333, 0.3187], ["H", 0.5, 0.3333, 0.3187], ["H", 0.6667, 0.6667, 0.3187], ["H", 0.8333, 0.0, 0.3187], ["H", 0.6667, 0.1667, 0.3187], ["H", 0.8333, 0.5, 0.3187], ["H", 0.0, 0.8333, 0.3187], ["H", 0.0, 0.3333, 0.3187], ["Si", 0.9992, 0.5217, 0.0029], ["Si", 0.1431, 0.8115, 0.0042], ["Si", 0.9961, 0.9925, 0.9971], ["Si", 0.1653, 0.3367, 0.9974], ["Si", 0.3285, 0.6734, 0.0009], ["Si", 0.3241, 0.1616, 0.9953], ["Si", 0.5059, 0.4984, 0.9991], ["Si", 0.6642, 0.8341, 0.9989], ["Si", 0.4968, 0.9997, 0.9983], ["Si", 0.6692, 0.3331, 0.999], ["Si", 0.8564, 0.6671, 0.0029], ["Si", 0.8319, 0.1676, 0.9987], ["C", 0.1684, 0.6656, 0.0171], ["C", 0.3228, 0.9915, 0.01], ["C", 0.1621, 0.1672, 0.0105], ["C", 0.3364, 0.5038, 0.0106], ["C", 0.4997, 0.8352, 0.0124], ["C", 0.4968, 0.3272, 0.011], ["C", 0.6756, 0.6683, 0.0104], ["C", 0.8325, 0.0004, 0.0114], ["C", 0.6636, 0.1647, 0.0119], ["C", 0.8258, 0.4933, 0.0159], ["C", 0.9987, 0.8392, 0.0165], ["C", 0.9995, 0.3422, 0.0102], ["Si", 0.1672, 0.6664, 0.0538], ["Si", 0.3313, 0.9989, 0.0504], ["Si", 0.166, 0.1668, 0.0499], ["Si", 0.3337, 0.5, 0.0505], ["Si", 0.5005, 0.8344, 0.0511], ["Si", 0.4987, 0.3316, 0.0503], ["Si", 0.6689, 0.6673, 0.0508], ["Si", 0.8334, 0.0, 0.0505], ["Si", 0.666, 0.166, 0.0508], ["Si", 0.8315, 0.4982, 0.053], ["Si", 0.9998, 0.8352, 0.0533], ["Si", 0.0, 0.335, 0.0506], ["C", 0.1667, 0.5, 0.0641], ["C", 0.3333, 0.8333, 0.0641], ["C", 0.1667, 1.0, 0.0641], ["C", 0.3333, 0.3333, 0.0641], ["C", 0.5, 0.6667, 0.0641], ["C", 0.5, 0.1667, 0.0641], ["C", 0.6667, 0.5, 0.0641], ["C", 0.8333, 0.8333, 0.0641], ["C", 0.6667, 1.0, 0.0641], ["C", 0.8333, 0.3333, 0.0641], ["C", 0.0, 0.6667, 0.0641], ["C", 0.0, 0.1667, 0.0641], ["Si", 0.1667, 0.5, 0.1027], ["Si", 0.3333, 0.8333, 0.1027], ["Si", 0.1667, 1.0, 0.1027], ["Si", 0.3333, 0.3333, 0.1027], ["Si", 0.5, 0.6667, 0.1027], ["Si", 0.5, 0.1667, 0.1027], ["Si", 0.6667, 0.5, 0.1027], ["Si", 0.8333, 0.8333, 0.1027], ["Si", 0.6667, 1.0, 0.1027], ["Si", 0.8333, 0.3333, 0.1027], ["Si", 0.0, 0.6667, 0.1027], ["Si", 0.0, 0.1667, 0.1027], ["C", 0.1667, 0.6667, 0.1155], ["C", 0.3333, 0.0, 0.1155], ["C", 0.1667, 0.1667, 0.1155], ["C", 0.3333, 0.5, 0.1155], ["C", 0.5, 0.8333, 0.1155], ["C", 0.5, 0.3333, 0.1155], ["C", 0.6667, 0.6667, 0.1155], ["C", 0.8333, 0.0, 0.1155], ["C", 0.6667, 0.1667, 0.1155], ["C", 0.8333, 0.5, 0.1155], ["C", 0.0, 0.8333, 0.1155], ["C", 0.0, 0.3333, 0.1155], ["Si", 0.1667, 0.6667, 0.154], ["Si", 0.3333, 0.0, 0.154], ["Si", 0.1667, 0.1667, 0.154], ["Si", 0.3333, 0.5, 0.154], ["Si", 0.5, 0.8333, 0.154], ["Si", 0.5, 0.3333, 0.154], ["Si", 0.6667, 0.6667, 0.154], ["Si", 0.8333, 0.0, 0.154], ["Si", 0.6667, 0.1667, 0.154], ["Si", 0.8333, 0.5, 0.154], ["Si", 0.0, 0.8333, 0.154], ["Si", 0.0, 0.3333, 0.154], ["C", 1.0, 0.5, 0.1667], ["C", 0.1667, 0.8333, 0.1667], ["C", 0.0, 0.0, 0.1667], ["C", 0.1667, 0.3333, 0.1667], ["C", 0.3333, 0.6667, 0.1667], ["C", 0.3333, 0.1667, 0.1667], ["C", 0.5, 0.5, 0.1667], ["C", 0.6667, 0.8333, 0.1667], ["C", 0.5, 1.0, 0.1667], ["C", 0.6667, 0.3333, 0.1667], ["C", 0.8333, 0.6667, 0.1667], ["C", 0.8333, 0.1667, 0.1667], ["Si", 1.0, 0.5, 0.2053], ["Si", 0.1667, 0.8333, 0.2053], ["Si", 0.0, 0.0, 0.2053], ["Si", 0.1667, 0.3333, 0.2053], ["Si", 0.3333, 0.6667, 0.2053], ["Si", 0.3333, 0.1667, 0.2053], ["Si", 0.5, 0.5, 0.2053], ["Si", 0.6667, 0.8333, 0.2053], ["Si", 0.5, 1.0, 0.2053], ["Si", 0.6667, 0.3333, 0.2053], ["Si", 0.8333, 0.6667, 0.2053], ["Si", 0.8333, 0.1667, 0.2053], ["C", 0.1667, 0.6667, 0.2182], ["C", 0.3333, 0.0, 0.2182], ["C", 0.1667, 0.1667, 0.2182], ["C", 0.3333, 0.5, 0.2182], ["C", 0.5, 0.8333, 0.2182], ["C", 0.5, 0.3333, 0.2182], ["C", 0.6667, 0.6667, 0.2182], ["C", 0.8333, 0.0, 0.2182], ["C", 0.6667, 0.1667, 0.2182], ["C", 0.8333, 0.5, 0.2182], ["C", 0.0, 0.8333, 0.2182], ["C", 0.0, 0.3333, 0.2182], ["H", 0.1667, 0.6667, 0.24], ["H", 0.3333, 0.0, 0.24], ["H", 0.1667, 0.1667, 0.24], ["H", 0.3333, 0.5, 0.24], ["H", 0.5, 0.8333, 0.24], ["H", 0.5, 0.3333, 0.24], ["H", 0.6667, 0.6667, 0.24], ["H", 0.8333, 0.0, 0.24], ["H", 0.6667, 0.1667, 0.24], ["H", 0.8333, 0.5, 0.24], ["H", 0.0, 0.8333, 0.24], ["H", 0.0, 0.3333, 0.24], ["La", 0.1288, 0.2193, 0.6853], ["La", 0.4108, 0.6377, 0.8082], ["O", 0.5712, 0.3425, 0.8629], ["N", 0.791, 0.5118, 0.7117], ["O", 0.5134, 0.5132, 0.5932], ["La", 0.4124, 0.0253, 0.6795], ["N", 0.0406, 0.2999, 0.6501], ["O", 0.1661, 0.5541, 0.8017], ["O", 0.3325, 0.4422, 0.6924], ["La", 0.7801, 0.7341, 0.9444], ["La", 0.6596, 0.0146, 0.9318], ["La", 0.5534, 0.4335, 0.6905], ["O", 0.5711, 0.5608, 0.9118], ["N", 0.7589, 0.1638, 0.7698], ["O", 0.7889, 0.5027, 0.7781], ["La", 0.6094, 0.2705, 0.6174], ["O", 0.4582, 0.1613, 0.7741], ["La", 0.1479, 0.9707, 0.6239], ["O", 0.6798, 0.9363, 0.8289], ["O", 0.5569, 0.4291, 0.6439], ["N", 0.1565, 0.8578, 0.9013], ["O", 0.1339, 0.335, 0.5912], ["O", 0.6461, 0.8229, 0.9651], ["La", 0.4742, 0.8481, 0.6222], ["N", 0.3826, 0.6586, 0.8534], ["La", 0.2383, 0.8962, 0.9468], ["O", 0.3121, 0.0283, 0.828], ["N", 0.8915, 0.5196, 0.6503], ["O", 0.7727, 0.8089, 0.7785], ["O", 0.422, 0.4111, 0.8147], ["O", 0.7033, 0.3564, 0.9661], ["La", 0.2747, 0.1692, 0.7976], ["N", 0.9858, 0.9481, 0.9633], ["La", 0.8623, 0.8883, 0.8189], ["N", 0.255, 0.7628, 0.6499], ["La", 0.8615, 0.0361, 0.7527], ["O", 0.3226, 0.6518, 0.5938], ["O", 0.5509, 0.7304, 0.6555], ["O", 0.5326, 0.0407, 0.591], ["La", 0.3306, 0.9287, 0.7491], ["La", 0.9595, 0.3295, 0.8002], ["La", 0.7304, 0.9107, 0.6852], ["O", 0.2966, 0.6916, 0.9688], ["O", 0.8343, 0.1705, 0.9655], ["La", 0.8931, 0.7161, 0.8824], ["N", 0.3102, 0.2488, 0.9018], ["La", 0.3749, 0.5745, 0.9396], ["O", 0.1618, 0.3465, 0.9637], ["La", 0.2236, 0.6764, 0.8854], ["O", 0.1671, 0.8151, 0.593], ["O", 0.5243, 0.5048, 0.9658], ["N", 0.1249, 0.8815, 0.7741], ["N", 0.3451, 0.184, 0.5982], ["La", 0.6043, 0.839, 0.8735], ["La", 0.8899, 0.7105, 0.7514], ["La", 0.1631, 0.7748, 0.812], ["O", 0.162, 0.4962, 0.9142], ["La", 0.078, 0.5805, 0.6194], ["O", 0.0172, 0.1283, 0.7937], ["N", 0.833, 0.3299, 0.5812], ["La", 0.5137, 0.3253, 0.9342], ["La", 0.3221, 0.6662, 0.6874], ["O", 0.5058, 0.8838, 0.7028], ["N", 0.6356, 0.1251, 0.6504], ["O", 0.8617, 0.5094, 0.9047], ["O", 0.8128, 0.8682, 0.906], ["La", 0.3247, 0.3671, 0.623], ["O", 0.3957, 0.8457, 0.7872], ["La", 0.7211, 0.6829, 0.6248], ["La", 0.1022, 0.1491, 0.9318], ["N", 0.3149, 0.151, 0.9602], ["O", 0.8444, 0.6395, 0.5913], ["La", 0.8404, 0.3167, 0.6769], ["N", 0.7746, 0.3034, 0.827], ["La", 0.9695, 0.7074, 0.6835], ["O", 0.1975, 0.8026, 0.7091], ["O", 0.4346, 0.7709, 0.9116], ["La", 0.9079, 0.1492, 0.6139], ["La", 0.6907, 0.4789, 0.822], ["O", 0.2697, 0.1427, 0.6601], ["O", 0.897, 0.8579, 0.6561], ["La", 0.9491, 0.4071, 0.9404], ["La", 0.7577, 0.2868, 0.8759], ["O", 0.8346, 0.8431, 0.7182], ["N", 0.5607, 0.0628, 0.8886], ["O", 0.4925, 0.0027, 0.9647], ["O", 0.9002, 0.1491, 0.7066], ["N", 0.9974, 0.0095, 0.5964], ["N", 0.9997, 0.6659, 0.9775], ["La", 0.5825, 0.0698, 0.8087], ["La", 0.3531, 0.0787, 0.876], ["O", 0.6879, 0.6805, 0.8502], ["O", 0.8677, 0.217, 0.9118], ["O", 0.5011, 0.211, 0.7099], ["O", 0.9501, 0.7179, 0.8363], ["La", 0.6757, 0.3077, 0.7482], ["La", 0.4388, 0.4554, 0.8715], ["O", 0.6687, 0.8418, 0.5947]]}, "structure_after_r2scan": {"lattice_angstrom": [[9.228, 5.328, 0.0], [-9.228, 5.328, 0.0], [0.0, 0.0, 49.049]], "sites_fractional": [["Si", 0.9779, 0.4768, 0.5555], ["Si", 0.1659, 0.8302, 0.5597], ["Si", 0.0016, 0.0025, 0.5615], ["Si", 0.1648, 0.3328, 0.5582], ["Si", 0.3301, 0.6605, 0.5601], ["Si", 0.3353, 0.1685, 0.5632], ["Si", 0.5051, 0.5032, 0.56], ["Si", 0.6676, 0.8365, 0.5608], ["Si", 0.502, 0.0047, 0.5582], ["Si", 0.6864, 0.3347, 0.5548], ["Si", 0.838, 0.6651, 0.5588], ["Si", 0.8312, 0.186, 0.5546], ["C", 0.1593, 0.6573, 0.5478], ["C", 0.3322, 0.9999, 0.5473], ["C", 0.1695, 0.1675, 0.5473], ["C", 0.3355, 0.4985, 0.5465], ["C", 0.4978, 0.8321, 0.5475], ["C", 0.5076, 0.3339, 0.5487], ["C", 0.6708, 0.6708, 0.5472], ["C", 0.8332, 0.0075, 0.5483], ["C", 0.6603, 0.162, 0.542], ["C", 0.8341, 0.5055, 0.5423], ["C", 0.0013, 0.8352, 0.5469], ["C", 0.0055, 0.3324, 0.5423], ["Si", 0.1644, 0.664, 0.508], ["Si", 0.3325, 0.0004, 0.5083], ["Si", 0.1675, 0.1662, 0.5085], ["Si", 0.334, 0.4997, 0.5079], ["Si", 0.4994, 0.8326, 0.5082], ["Si", 0.5014, 0.3329, 0.5083], ["Si", 0.6674, 0.6677, 0.5081], ["Si", 0.8335, 0.0019, 0.5082], ["Si", 0.6648, 0.1651, 0.5052], ["Si", 0.8335, 0.5017, 0.5054], ["Si", 0.0005, 0.8343, 0.5081], ["Si", 0.0018, 0.3332, 0.5054], ["C", 0.1667, 0.5, 0.4947], ["C", 0.3333, 0.8333, 0.4947], ["C", 0.1667, 1.0, 0.4947], ["C", 0.3333, 0.3333, 0.4947], ["C", 0.5, 0.6667, 0.4947], ["C", 0.5, 0.1667, 0.4947], ["C", 0.6667, 0.5, 0.4947], ["C", 0.8333, 0.8333, 0.4947], ["C", 0.6667, 1.0, 0.4947], ["C", 0.8333, 0.3333, 0.4947], ["C", 0.0, 0.6667, 0.4947], ["C", 0.0, 0.1667, 0.4947], ["Si", 0.1667, 0.5, 0.456], ["Si", 0.3333, 0.8333, 0.456], ["Si", 0.1667, 1.0, 0.456], ["Si", 0.3333, 0.3333, 0.456], ["Si", 0.5, 0.6667, 0.456], ["Si", 0.5, 0.1667, 0.456], ["Si", 0.6667, 0.5, 0.456], ["Si", 0.8333, 0.8333, 0.456], ["Si", 0.6667, 1.0, 0.456], ["Si", 0.8333, 0.3333, 0.456], ["Si", 0.0, 0.6667, 0.456], ["Si", 0.0, 0.1667, 0.456], ["C", 0.1667, 0.6667, 0.4432], ["C", 0.3333, 0.0, 0.4432], ["C", 0.1667, 0.1667, 0.4432], ["C", 0.3333, 0.5, 0.4432], ["C", 0.5, 0.8333, 0.4432], ["C", 0.5, 0.3333, 0.4432], ["C", 0.6667, 0.6667, 0.4432], ["C", 0.8333, 0.0, 0.4432], ["C", 0.6667, 0.1667, 0.4432], ["C", 0.8333, 0.5, 0.4432], ["C", 0.0, 0.8333, 0.4432], ["C", 0.0, 0.3333, 0.4432], ["Si", 0.1667, 0.6667, 0.4047], ["Si", 0.3333, 0.0, 0.4047], ["Si", 0.1667, 0.1667, 0.4047], ["Si", 0.3333, 0.5, 0.4047], ["Si", 0.5, 0.8333, 0.4047], ["Si", 0.5, 0.3333, 0.4047], ["Si", 0.6667, 0.6667, 0.4047], ["Si", 0.8333, 0.0, 0.4047], ["Si", 0.6667, 0.1667, 0.4047], ["Si", 0.8333, 0.5, 0.4047], ["Si", 0.0, 0.8333, 0.4047], ["Si", 0.0, 0.3333, 0.4047], ["C", 1.0, 0.5, 0.392], ["C", 0.1667, 0.8333, 0.392], ["C", 0.0, 0.0, 0.392], ["C", 0.1667, 0.3333, 0.392], ["C", 0.3333, 0.6667, 0.392], ["C", 0.3333, 0.1667, 0.392], ["C", 0.5, 0.5, 0.392], ["C", 0.6667, 0.8333, 0.392], ["C", 0.5, 1.0, 0.392], ["C", 0.6667, 0.3333, 0.392], ["C", 0.8333, 0.6667, 0.392], ["C", 0.8333, 0.1667, 0.392], ["Si", 1.0, 0.5, 0.3534], ["Si", 0.1667, 0.8333, 0.3534], ["Si", 0.0, 0.0, 0.3534], ["Si", 0.1667, 0.3333, 0.3534], ["Si", 0.3333, 0.6667, 0.3534], ["Si", 0.3333, 0.1667, 0.3534], ["Si", 0.5, 0.5, 0.3534], ["Si", 0.6667, 0.8333, 0.3534], ["Si", 0.5, 1.0, 0.3534], ["Si", 0.6667, 0.3333, 0.3534], ["Si", 0.8333, 0.6667, 0.3534], ["Si", 0.8333, 0.1667, 0.3534], ["C", 0.1667, 0.6667, 0.3405], ["C", 0.3333, 0.0, 0.3405], ["C", 0.1667, 0.1667, 0.3405], ["C", 0.3333, 0.5, 0.3405], ["C", 0.5, 0.8333, 0.3405], ["C", 0.5, 0.3333, 0.3405], ["C", 0.6667, 0.6667, 0.3405], ["C", 0.8333, 0.0, 0.3405], ["C", 0.6667, 0.1667, 0.3405], ["C", 0.8333, 0.5, 0.3405], ["C", 0.0, 0.8333, 0.3405], ["C", 0.0, 0.3333, 0.3405], ["H", 0.1667, 0.6667, 0.3187], ["H", 0.3333, 0.0, 0.3187], ["H", 0.1667, 0.1667, 0.3187], ["H", 0.3333, 0.5, 0.3187], ["H", 0.5, 0.8333, 0.3187], ["H", 0.5, 0.3333, 0.3187], ["H", 0.6667, 0.6667, 0.3187], ["H", 0.8333, 0.0, 0.3187], ["H", 0.6667, 0.1667, 0.3187], ["H", 0.8333, 0.5, 0.3187], ["H", 0.0, 0.8333, 0.3187], ["H", 0.0, 0.3333, 0.3187], ["Si", 0.9995, 0.5209, 0.0029], ["Si", 0.1438, 0.811, 0.0037], ["Si", 0.9929, 0.9907, 0.9978], ["Si", 0.1653, 0.3333, 0.9977], ["Si", 0.328, 0.6693, 0.001], ["Si", 0.3228, 0.1562, 0.9956], ["Si", 0.5075, 0.4954, 0.9982], ["Si", 0.6624, 0.8299, 0.9991], ["Si", 0.4978, 0.9985, 0.9993], ["Si", 0.6717, 0.3322, 0.9992], ["Si", 0.8552, 0.6657, 0.0034], ["Si", 0.8306, 0.1641, 0.9993], ["C", 0.1691, 0.6646, 0.017], ["C", 0.324, 0.9904, 0.0106], ["C", 0.1618, 0.1644, 0.0107], ["C", 0.3369, 0.5009, 0.0104], ["C", 0.4987, 0.8324, 0.0126], ["C", 0.4974, 0.325, 0.0107], ["C", 0.6743, 0.6657, 0.0107], ["C", 0.83, 0.9973, 0.0119], ["C", 0.6647, 0.1639, 0.0125], ["C", 0.8265, 0.4924, 0.0159], ["C", 0.9992, 0.8383, 0.0163], ["C", 0.9992, 0.3394, 0.0103], ["Si", 0.1675, 0.6663, 0.0536], ["Si", 0.3308, 0.9978, 0.0504], ["Si", 0.1658, 0.1662, 0.0499], ["Si", 0.3342, 0.4996, 0.0502], ["Si", 0.5003, 0.8337, 0.0511], ["Si", 0.4987, 0.331, 0.05], ["Si", 0.6691, 0.6666, 0.0507], ["Si", 0.8327, 0.9994, 0.0506], ["Si", 0.666, 0.1659, 0.0509], ["Si", 0.8314, 0.498, 0.053], ["Si", 0.0, 0.8353, 0.0531], ["Si", 0.9999, 0.3352, 0.0505], ["C", 0.1667, 0.5, 0.0641], ["C", 0.3333, 0.8333, 0.0641], ["C", 0.1667, 1.0, 0.0641], ["C", 0.3333, 0.3333, 0.0641], ["C", 0.5, 0.6667, 0.0641], ["C", 0.5, 0.1667, 0.0641], ["C", 0.6667, 0.5, 0.0641], ["C", 0.8333, 0.8333, 0.0641], ["C", 0.6667, 1.0, 0.0641], ["C", 0.8333, 0.3333, 0.0641], ["C", 0.0, 0.6667, 0.0641], ["C", 0.0, 0.1667, 0.0641], ["Si", 0.1667, 0.5, 0.1027], ["Si", 0.3333, 0.8333, 0.1027], ["Si", 0.1667, 1.0, 0.1027], ["Si", 0.3333, 0.3333, 0.1027], ["Si", 0.5, 0.6667, 0.1027], ["Si", 0.5, 0.1667, 0.1027], ["Si", 0.6667, 0.5, 0.1027], ["Si", 0.8333, 0.8333, 0.1027], ["Si", 0.6667, 1.0, 0.1027], ["Si", 0.8333, 0.3333, 0.1027], ["Si", 0.0, 0.6667, 0.1027], ["Si", 0.0, 0.1667, 0.1027], ["C", 0.1667, 0.6667, 0.1155], ["C", 0.3333, 0.0, 0.1155], ["C", 0.1667, 0.1667, 0.1155], ["C", 0.3333, 0.5, 0.1155], ["C", 0.5, 0.8333, 0.1155], ["C", 0.5, 0.3333, 0.1155], ["C", 0.6667, 0.6667, 0.1155], ["C", 0.8333, 0.0, 0.1155], ["C", 0.6667, 0.1667, 0.1155], ["C", 0.8333, 0.5, 0.1155], ["C", 0.0, 0.8333, 0.1155], ["C", 0.0, 0.3333, 0.1155], ["Si", 0.1667, 0.6667, 0.154], ["Si", 0.3333, 0.0, 0.154], ["Si", 0.1667, 0.1667, 0.154], ["Si", 0.3333, 0.5, 0.154], ["Si", 0.5, 0.8333, 0.154], ["Si", 0.5, 0.3333, 0.154], ["Si", 0.6667, 0.6667, 0.154], ["Si", 0.8333, 0.0, 0.154], ["Si", 0.6667, 0.1667, 0.154], ["Si", 0.8333, 0.5, 0.154], ["Si", 0.0, 0.8333, 0.154], ["Si", 0.0, 0.3333, 0.154], ["C", 1.0, 0.5, 0.1667], ["C", 0.1667, 0.8333, 0.1667], ["C", 0.0, 0.0, 0.1667], ["C", 0.1667, 0.3333, 0.1667], ["C", 0.3333, 0.6667, 0.1667], ["C", 0.3333, 0.1667, 0.1667], ["C", 0.5, 0.5, 0.1667], ["C", 0.6667, 0.8333, 0.1667], ["C", 0.5, 1.0, 0.1667], ["C", 0.6667, 0.3333, 0.1667], ["C", 0.8333, 0.6667, 0.1667], ["C", 0.8333, 0.1667, 0.1667], ["Si", 1.0, 0.5, 0.2053], ["Si", 0.1667, 0.8333, 0.2053], ["Si", 0.0, 0.0, 0.2053], ["Si", 0.1667, 0.3333, 0.2053], ["Si", 0.3333, 0.6667, 0.2053], ["Si", 0.3333, 0.1667, 0.2053], ["Si", 0.5, 0.5, 0.2053], ["Si", 0.6667, 0.8333, 0.2053], ["Si", 0.5, 1.0, 0.2053], ["Si", 0.6667, 0.3333, 0.2053], ["Si", 0.8333, 0.6667, 0.2053], ["Si", 0.8333, 0.1667, 0.2053], ["C", 0.1667, 0.6667, 0.2182], ["C", 0.3333, 0.0, 0.2182], ["C", 0.1667, 0.1667, 0.2182], ["C", 0.3333, 0.5, 0.2182], ["C", 0.5, 0.8333, 0.2182], ["C", 0.5, 0.3333, 0.2182], ["C", 0.6667, 0.6667, 0.2182], ["C", 0.8333, 0.0, 0.2182], ["C", 0.6667, 0.1667, 0.2182], ["C", 0.8333, 0.5, 0.2182], ["C", 0.0, 0.8333, 0.2182], ["C", 0.0, 0.3333, 0.2182], ["H", 0.1667, 0.6667, 0.24], ["H", 0.3333, 0.0, 0.24], ["H", 0.1667, 0.1667, 0.24], ["H", 0.3333, 0.5, 0.24], ["H", 0.5, 0.8333, 0.24], ["H", 0.5, 0.3333, 0.24], ["H", 0.6667, 0.6667, 0.24], ["H", 0.8333, 0.0, 0.24], ["H", 0.6667, 0.1667, 0.24], ["H", 0.8333, 0.5, 0.24], ["H", 0.0, 0.8333, 0.24], ["H", 0.0, 0.3333, 0.24], ["La", 0.1291, 0.1935, 0.6876], ["La", 0.3989, 0.6016, 0.8103], ["O", 0.6491, 0.4134, 0.8666], ["N", 0.7801, 0.4709, 0.709], ["O", 0.5079, 0.5103, 0.5933], ["La", 0.4016, 0.0, 0.6796], ["N", 0.0526, 0.2579, 0.6502], ["O", 0.1561, 0.5266, 0.8054], ["O", 0.329, 0.423, 0.6947], ["La", 0.7926, 0.7377, 0.9444], ["La", 0.6593, 0.0064, 0.9334], ["La", 0.5359, 0.3886, 0.6905], ["O", 0.5604, 0.5807, 0.9065], ["N", 0.749, 0.1302, 0.7703], ["O", 0.8218, 0.481, 0.7771], ["La", 0.6088, 0.2656, 0.6176], ["O", 0.4623, 0.1422, 0.7747], ["La", 0.1439, 0.9681, 0.6242], ["O", 0.6958, 0.949, 0.8362], ["O", 0.5608, 0.4265, 0.6443], ["N", 0.1445, 0.8183, 0.9009], ["O", 0.1366, 0.3368, 0.5912], ["O", 0.6422, 0.8127, 0.9654], ["La", 0.4769, 0.8468, 0.6216], ["N", 0.3745, 0.6288, 0.8546], ["La", 0.2565, 0.8666, 0.9435], ["O", 0.3118, 0.0012, 0.8282], ["N", 0.9105, 0.4969, 0.6508], ["O", 0.7801, 0.7853, 0.78], ["O", 0.4225, 0.3804, 0.817], ["O", 0.71, 0.3536, 0.9664], ["La", 0.2705, 0.1373, 0.7971], ["N", 0.9726, 0.946, 0.9639], ["La", 0.8554, 0.8753, 0.8214], ["N", 0.2614, 0.7603, 0.6497], ["La", 0.8629, 0.0136, 0.7541], ["O", 0.3229, 0.6531, 0.5935], ["O", 0.5503, 0.7251, 0.6546], ["O", 0.5366, 0.0413, 0.5908], ["La", 0.3402, 0.9037, 0.7483], ["La", 0.9407, 0.3095, 0.8004], ["La", 0.732, 0.8875, 0.6868], ["O", 0.2953, 0.682, 0.9686], ["O", 0.8308, 0.1624, 0.9662], ["La", 0.8616, 0.663, 0.881], ["N", 0.3083, 0.2169, 0.9001], ["La", 0.3823, 0.5676, 0.9394], ["O", 0.1613, 0.3394, 0.9641], ["La", 0.1916, 0.6236, 0.8847], ["O", 0.169, 0.8202, 0.593], ["O", 0.5296, 0.4981, 0.9649], ["N", 0.1362, 0.8673, 0.7735], ["N", 0.3413, 0.1799, 0.5985], ["La", 0.5956, 0.796, 0.8762], ["La", 0.903, 0.6956, 0.7525], ["La", 0.1589, 0.7511, 0.8117], ["O", 0.1713, 0.4547, 0.9135], ["La", 0.0843, 0.5857, 0.6175], ["O", 0.0199, 0.1144, 0.793], ["N", 0.8341, 0.3308, 0.5803], ["La", 0.5099, 0.2802, 0.935], ["La", 0.3216, 0.6475, 0.6867], ["O", 0.5028, 0.8568, 0.7045], ["N", 0.6233, 0.1228, 0.652], ["O", 0.9097, 0.4874, 0.8999], ["O", 0.8218, 0.8477, 0.9037], ["La", 0.3209, 0.3579, 0.6236], ["O", 0.392, 0.8123, 0.7872], ["La", 0.7121, 0.6756, 0.6241], ["La", 0.1082, 0.1394, 0.932], ["N", 0.3096, 0.1378, 0.9607], ["O", 0.8448, 0.635, 0.5914], ["La", 0.8375, 0.2966, 0.6779], ["N", 0.7504, 0.2772, 0.8264], ["La", 0.9627, 0.6783, 0.6836], ["O", 0.1852, 0.7598, 0.7109], ["O", 0.4076, 0.7667, 0.9123], ["La", 0.9122, 0.1477, 0.6133], ["La", 0.6932, 0.4656, 0.8198], ["O", 0.2836, 0.1332, 0.662], ["O", 0.8914, 0.8313, 0.6567], ["La", 0.9576, 0.3839, 0.9401], ["La", 0.7512, 0.263, 0.8767], ["O", 0.8417, 0.8197, 0.7188], ["N", 0.5432, 0.1023, 0.9025], ["O", 0.4983, 0.0032, 0.9659], ["O", 0.8973, 0.1271, 0.7073], ["N", 0.9959, 0.0054, 0.5962], ["N", 0.0023, 0.6664, 0.9782], ["La", 0.5735, 0.0402, 0.8092], ["La", 0.3228, 0.0295, 0.8781], ["O", 0.6779, 0.6752, 0.8463], ["O", 0.8647, 0.1918, 0.9115], ["O", 0.4798, 0.1703, 0.7136], ["O", 0.9422, 0.6982, 0.8355], ["La", 0.675, 0.28, 0.7483], ["La", 0.433, 0.4236, 0.871], ["O", 0.6686, 0.8391, 0.5945]]}, "definitions": "The barrier for holes is the channel's valence edge less the insulator's, and that for electrons is the insulator's conduction edge less the channel's. By our own rule, the glass's valence edge passes over one filled level for every 20 anions, which in oxides usually puts it 0.2 to 0.7 eV under the highest, and with nitrogen can put it further. Its conduction edge passes over up to as many empty levels that are spread over fewer than ten atoms.", "run_times": ["r²SCAN and HSE06 on the channel's crystal (8 atoms): 8 s on 16 vCPUs (Intel Xeon).", "melt, quench and vibrations of the glass with PET-MAD, 6 runs (92 atoms): 809 to 1,671 s each on 4 vCPUs (AMD EPYC, Intel Xeon).", "r²SCAN relaxation of the glass in the DFT code, 6 runs (92 atoms): 412 to 1,314 s each on 16 vCPUs (AMD EPYC).", "levels of the glass in the DFT code, once with HSE06 and twice with dielectric-dependent PBE0, 6 runs (92 atoms): 327 to 481 s each on 16 vCPUs (AMD EPYC).", "melt and quench of the insulator on the channel with PET-MAD, 10 runs (266 atoms): 632 to 1,019 s each on 16 vCPUs (AMD EPYC, Intel Xeon).", "r²SCAN relaxation of the stack in the DFT code, 10 runs (362 atoms): 294 to 663 s each on 16 vCPUs (AMD EPYC, Intel Xeon)."]}